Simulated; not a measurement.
{"formula": "PbTi2O6", "space_group": "C2/m", "property": "point defect", "of": {"defect": "Nb on Ti's site"}, "method": {"name": "r²SCAN supercell at one k-point, searched from several starting structures in PBEsol, relaxed in VASP, given its energies by single points in our DFT code, corrected for its size, and set against HSE06's band edges", "program": "VASP 6.6.1 for the supercells' structures, with our DFT code for their energies, our DFT code for the band edges and the permittivity, and pydefect 0.10.1 for the correction", "known_error": "Twenty donors' levels were 0.15 eV from measured ones on average, but the seven deeper than 0.1 eV were 0.4 off and the worst 1.4; formation energies were 0.5 eV off for Schottky and Frenkel pairs, nearly all in halides, and a like calculation of neutral oxygen vacancies was 0.8 eV off. All those tests but the oxygen vacancies' had VASP's energies for the supercells, and not our DFT code's. The cells weren't relaxed again in our DFT code, which would usually change the energies only slightly."}, "notes": ["Charges from +1 to −1 were calculated, in a supercell of 72 atoms whose images lie 9.8 Å apart. There, at one mean-value k-point, away from Γ, VASP relaxed ten defect structures with PBEsol, and then, with r²SCAN, the best at each charge that the defect held. A relaxation stops, often at its first step in the second functional, once it is predicted to gain under 4 meV more in the first or 8 meV in the second, and that gain is counted. One that runs out of steps may have up to 50 meV left. The size correction (after Kumagai and Oba) uses a static permittivity of 19 to 50 by axis.", "Only the nearest neighbours are listed, so longer bonds may be left out.", "The remaining notes are on the crystal's structure and ground state.", "The gap in r²SCAN is typically 20 to 30% too narrow, by our tests."], "caution": "Some of these results are doubtful; see the notes after them.", "structure": {"cell": {"a": 9.827, "b": 3.657, "c": 6.711, "beta": 115.84}, "sites": [["Pb", "2a", 0, 0, 0], ["Ti", "4i", 0.177, 0, 0.6155], ["O", "4i", 0.0156, 0, 0.6932], ["O", "4i", 0.2899, 0, 0.4145], ["O", "4i", 0.3484, 0, 0.8946]], "relaxed_in": "r²SCAN", "starting_structure": "a calculated one, made by putting other elements into a structure from the Materials Project or the Crystallography Open Database and relaxing it with the learned potential PET-OMat"}, "values": {"host_band_gap_eV": 2.22, "stable_charges": [1, 0], "further_charges_may_be_stable": true, "transition_levels": [{"charges": "+1/0", "above_valence_band_eV": 2.21, "below_conduction_band_eV": 0.01, "kind": "shallow donor"}], "formation_energy_with_fermi_level_at_valence_band_top_eV": {"+1": -1.75, "0": 0.47}, "formation_energy_with_fermi_level_in_mid_gap_eV": -0.63, "growth_for_these_energies": {"chemical_potentials_from_elements_at_0_K_eV": {"Nb": -10.16, "Ti": -9.86}, "in_equilibrium_with": ["the phases into which the crystal would decompose, in its place", "solid PbO₂ from the Materials Project", "solid TiO₂ from the Materials Project", "solid Pb₃Nb₄O₁₃ from the Materials Project", "solid PbTi₃O₇ from the Materials Project"]}}, "ground_state": {"method": "r²SCAN", "program": "our DFT code", "energy_above_hull_meV_per_atom": 17, "magnetic_order": "none"}, "notes_on_the_results": {"notes": ["Aligned by the mean electrostatic potential, HSE06's valence-band top lies 0.57 eV below r²SCAN's, and its conduction-band bottom 0.27 eV above r²SCAN's, whose gap is 1.38 eV with the supercell's settings. These values leave out spin–orbit coupling, which widens the ground state's gap by 0.02 eV. Unless it is said below, a deep level stays put while those edges move, so its depth changes by that edge's shift.", "The formation energies and levels are from single points in our DFT code with r²SCAN, at the same k-point, on the structures that VASP relaxed: the perfect cell's and the defect's at a charge of +1. The elements' energies are our DFT code's too, as the chemical potentials are. The structures, the spins, the orbitals that decide which states count and the band masses are VASP's. So are r²SCAN's own gap and band edges above.", "The level (+1/0) is shallow: no deeper state of its electron was found by a search that began in PBEsol, and a hydrogen-like model with a calculated band mass of 0.67 free-electron masses binds it by under 0.01 eV.", "At a charge of +1, it has 6 O at 1.92 to 2.17 Å, where Ti had 6 O at 1.87 to 2.11 Å.", "By these energies the crystal can't form from O₂ at 1000 K and 1 bar (−1.10 eV for O), so, of the growths that its competing phases allow, the one that needs the least of that gas is taken, whether or not it is the best. These energies put the crystal 17 meV per atom above its competing phases of other formulas, which is within the functional's error, so it is taken as level with them, which narrows the chemical potentials' range or fixes them.", "Where Nb has a partly filled d or f shell, its levels are less sure, since r²SCAN misplaces such a shell. At a charge of −1 the extra electrons spread widely from each of the search's usual starting structures that settled in PBEsol, whose conduction band lies too low. So four distorted starting structures were relaxed again at a k-point where that band lies 0.61 eV higher. None gave a settled structure with those electrons localised in the gap. A DX centre isn't ruled out.", "With the Fermi level less than 1.75 eV above the valence-band top its energy is below zero, so it would form until it had pushed the Fermi level back."]}, "run_times": {"this_property": ["Our DFT code, r²SCAN single point, 3 runs: from 9 s (9 atoms, 100 k-points) to 16 s (72 atoms, 1 k-point) on 4 vCPUs (Intel Xeon), summing to 39 s.", "Our DFT code, HSE06 single point with band energies (9 atoms, 144 k-points, bands at 1 k-point): 53 s on 16 vCPUs (AMD EPYC).", "Our DFT code, r²SCAN single point with band energies (9 atoms, 225 k-points, bands at 4 k-points): 12 s on 4 vCPUs (AMD EPYC).", "Our DFT code, r²SCAN DFPT Γ-point phonons, permittivity and Born charges with their ground state (9 atoms, 144 k-points, further k-points of its own for the field's response): 31 s on 16 vCPUs (AMD EPYC).", "pydefect, finite-size charge corrections, 9 runs: 2 s each on 4 vCPUs (Intel Xeon), summing to 18 s.", "Its runs, timed or not, include those on the perfect crystal, and any on an element, but not those behind its hull of competing phases."]}}